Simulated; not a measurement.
{"formula": "RbSrNbO4", "space_group": "P2_1/m", "property": "Bader charges", "method": {"name": "r²SCAN, with Bader's analysis of the density", "program": "our DFT code", "known_error": "In our tests on over 100 crystals, our DFT code's and VASP's mean charges of an element differed by 0.01 e in the median, and by about 0.3 e at most, in perchlorates, where our DFT code's match a calculation with all the electrons."}, "notes": ["Sites are numbered by element in the order of the structure's list, and are given only where an element's atoms differ by 0.05 e or more.", "A Bader charge is not an oxidation state: in a salt it's usually smaller, and in an alloy it also counts how the atoms share the space.", "Our own script averages the atoms' charges, and gives any maximum of the density on a bond between two like atoms of a non-metal or metalloid to those atoms.", "The remaining notes are on the crystal's structure and ground state.", "In a wide-gap oxide of Ti, V, Nb, Ta, Mo or W, the gap in r²SCAN is typically 0 to 15% below the measured edge of absorption, by our tests."], "values": {"mean_charges_e": {"Rb": 0.88, "Sr": 1.63, "Nb": 2.6, "O": -1.28}, "charges_of_unlike_sites_e": {"O1": -1.24, "O2": -1.27, "O3": -1.29}, "mean_basin_volumes_Å3": {"Rb": 28.7, "Sr": 18.2, "Nb": 11.8, "O": 20.0}}, "structure": {"cell": {"a": 6.396, "b": 6.307, "c": 7.616, "beta": 105.61}, "sites": [["Rb", "2e", 0.2042, 0.25, 0.4265], ["Sr", "2e", 0.3038, 0.25, 0.9465], ["Nb", "2e", 0.7713, 0.25, 0.8371], ["O", "2e", 0.9622, 0.25, 0.064], ["O", "2e", 0.9514, 0.25, 0.6834], ["O", "4f", 0.4206, 0.5229, 0.1837]], "relaxed_in": "r²SCAN", "starting_structure": "a calculated one from the Alexandria database"}, "ground_state": {"method": "r²SCAN", "program": "our DFT code", "energy_above_hull_meV_per_atom": 88, "magnetic_order": "none"}, "notes_on_the_results": {"notes": ["The basins leave out 6% of the cell, where the density is under 0.001 electrons per bohr³."]}, "run_times": {"this_property": ["Our DFT code, r²SCAN single point with Bader charges (14 atoms, 126 k-points): 43 s on 4 vCPUs (Intel Xeon)."]}}